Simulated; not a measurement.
{"formula": "Tl2MoSCl5", "space_group": "I4mm", "property": "relaxed structure and formation energy", "method": {"name": "r²SCAN+U+rVV10 (U = 2.7 eV on Mo)", "program": "our DFT code", "known_error": "On oxides and halides with a U in our tests, it missed measured formation enthalpies by 0.03 eV per atom and volumes by 2% on average. Its competing phases and elements may have used any of our builds. Put on one zero, their energies agreed within 0.13 meV per atom in nine of ten, but about one magnetic run in fifty ended in another state."}, "notes": ["A learned potential took the relaxation's first steps, and DFT finished it. No distortion of lower symmetry was looked for, except any that an order of spins or orbitals brings, so the crystal may be unstable against one.", "The values with spin–orbit coupling rest on a further run, with no atom moved and the spins started along c. All the others leave it out. In our tests on six compounds, our DFT code and VASP differed by 0.01 eV per atom on average in the coupling's effect on the formation energy.", "The hull is built from a list of measured and predicted phases of these elements, in the same method. Most of those were relaxed by a learned potential and then loosely by DFT, which in a few left the potential's cell as it was.", "The energies of the metals with a U, and of O₂, F₂ and Cl₂, each have a shift that is fitted to measured formation enthalpies.", "A label such as Cl1 counts that element's sites, in the structure's order.", "The formation energy is relative to hcp Tl, Mo's fitted energy, orthorhombic S₈ and Cl₂'s fitted energy.", "Our list of phases has no other structure of this formula, so none was compared.", "Its gap is called direct or indirect in the zone of the magnetic cell, which is twice as large as the crystal's primitive cell and folds its bands.", "r²SCAN+U+rVV10 can choose the wrong magnetic order, or give one to a crystal that really has none."], "caution": "Some of these results are doubtful; see the notes after them.", "structure": {"cell": {"a": 7.018, "c": 9.336}, "sites": [["Tl", "4b", 0, 0.5, 0], ["Mo", "2a", 0, 0, 0.2267], ["S", "2a", 0, 0, -0.0033], ["Cl", "2a", 0, 0, 0.4936], ["Cl", "8c", 0.2424, 0.2424, 0.2516]], "relaxed_in": "r²SCAN+U+rVV10 (U = 2.7 eV on Mo)", "before_relaxation": {"source": "a calculated one from the Alexandria database", "space_group": "I4mm", "cell": {"a": 7.173, "c": 9.803}, "sites": [["Tl", "4b", 0, 0.5, 0], ["Mo", "2a", 0, 0, 0.2385], ["S", "2a", 0, 0, 0.0195], ["Cl", "2a", 0, 0, 0.4981], ["Cl", "8c", 0.2367, 0.2367, 0.2657]]}}, "values": {"formation_energy_eV_per_atom": -1.001, "energy_above_hull_meV_per_atom": 114, "band_gap_eV": 1.3, "gap_is_direct": false, "least_direct_gap_eV": 1.52, "density_g_per_cm3": 5.16, "volume_Å3_per_atom": 25.54, "magnetic_order": "antiferromagnetic", "kind_of_order_is_decided_in_this_method": true, "net_moment_μB_per_formula_unit": 0.0, "formation_energy_with_spin_orbit_eV_per_atom": -0.959, "band_gap_with_spin_orbit_eV": 1.28, "dimensions_of_bonding": 3, "is_polar": true, "nearest_neighbours_Å": {"Mo–S": 2.15, "Mo–Cl": 2.42, "Tl–Cl": 3.4}, "neighbours": {"Tl": "10 Cl (4 at 3.40, 4 at 3.42 and 2 at 3.51 Å)", "Mo": "1 S at 2.15 Å and 5 Cl (4 at 2.42 and 1 at 2.49 Å) [MoSCl₅ octahedron, angles 84 to 96°]", "S": "1 Mo at 2.15 Å", "Cl1": "1 Mo at 2.49 Å and 4 Tl at 3.51 Å", "Cl2": "1 Mo at 2.42 Å and 4 Tl (2 at 3.40 and 2 at 3.42 Å)"}, "shortest_distances_of_other_pairs_Å": {"Tl–S": 3.51}, "lowest_mixture_of_other_formulas": [{"formula": "Tl3Mo2Cl9", "space_group": "R3m", "share_of_atoms": 0.778, "formation_energy_eV_per_atom": -1.269, "structure_is_from": "our own calculations"}, {"formula": "TlCl", "space_group": "Pm-3m", "share_of_atoms": 0.111, "formation_energy_eV_per_atom": -1.158, "structure_is_from": "the Materials Project"}, {"formula": "S", "share_of_atoms": 0.111}], "energy_above_that_mixture_meV_per_atom": 114}, "notes_on_the_results": {"notes": ["Through its 10 Cl, Tl shares faces with 6 Tl and 2 Mo, edges with 2 Mo, and corners with 10 Tl. Through its 1 S and 5 Cl, Mo shares faces with 4 Tl, and edges with 4 Tl.", "Occupations of the d shells' natural orbitals, out of 1 for each spin, with U = 2.7 eV on Mo: Mo, majority 0.99, 0.56, 0.55, 0.52, 0.41 and minority 0.46, 0.38, 0.26 × 2, 0.14.", "The electrons with a U may settle in several states, and this is the lowest that a search found in this cell.", "The gap in r²SCAN+U+rVV10 may be too narrow, but a U on Mo or W can also open a gap in a crystal that is really a metal."]}, "run_times": {"relaxation_and_ground_state": ["The learned potential PET-MAD, first guess at the structure, which DFT may not use (9 atoms): 19 s on 4 vCPUs (AMD EPYC).", "Our DFT code, r²SCAN+U+rVV10 single point, 9 runs: from 14 s (9 atoms, 75 k-points, light settings) to 43 s (18 atoms, 32 k-points, spin-polarised, light settings) on 4 vCPUs (Intel Xeon), summing to 3.6 min.", "Our DFT code, r²SCAN+U+rVV10 single point (18 atoms, 32 k-points, spin-polarised, light settings): 13 s on 16 vCPUs (Intel Xeon).", "Our DFT code, r²SCAN+U+rVV10 search for the lowest filling of the orbitals, 2 runs (spin-polarised, light settings): 52 s (9 atoms, 16 k-points) and 62 s (18 atoms, 8 k-points) on 4 vCPUs (Intel Xeon).", "Our DFT code, r²SCAN+U+rVV10 relaxation, 3 runs (spin-polarised): from 17 s (9 atoms, 192 k-points, 2 steps) to 37 s (18 atoms, 96 k-points, 4 steps) on 16 vCPUs (Intel Xeon), summing to 76 s.", "Our DFT code, r²SCAN+U+rVV10 single point with band energies, 3 runs (18 atoms, spin-polarised): from 15 s (16 k-points, bands at 12 k-points) to 41 s (96 k-points, bands at 42 k-points) on 16 vCPUs (Intel Xeon), summing to 94 s.", "Our DFT code, r²SCAN+U+rVV10+SOC single point with band energies (18 atoms, 16 k-points, bands at 12 k-points): 33 s on 16 vCPUs (Intel Xeon).", "Together these used 81 vCPU-minutes."]}}